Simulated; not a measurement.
{"formula": "Ba2YGaTe5", "space_group": "Cmc2_1", "property": "point defect", "of": {"defect": "interstitial H"}, "method": {"name": "r²SCAN+rVV10 supercell at one k-point, searched from several starting structures in PBEsol, corrected for its size, and set against HSE06's band edges", "program": "VASP 6.6.1, with our DFT code for the band edges and the permittivity, and pydefect 0.10.1 for the correction", "known_error": "Hydrogen's levels were 0.07 eV from measured ones on average in eight semiconductors; formation energies were 0.5 eV off for Schottky and Frenkel pairs, nearly all in halides, and a like calculation of neutral oxygen vacancies was 0.8 eV off."}, "notes": ["Charges from +1 to −1 were calculated, in a supercell of 54 atoms whose images lie 12.1 Å apart. There, at one mean-value k-point, away from Γ, VASP relaxed eleven defect structures with PBEsol, and then, with r²SCAN+rVV10, the best at each charge that the defect held. A relaxation stops, often at its first step in the second functional, once it is predicted to gain under 4 meV more in the first or 8 meV in the second, and that gain is counted. One that runs out of steps may have up to 50 meV left. The size correction (after Kumagai and Oba) uses a static permittivity of 13.4 to 14.4 by axis.", "H₂ is taken as no richer than at 1000 K and 1 bar, and all else is at 0 K.", "The remaining notes are on the crystal's structure and ground state.", "Without spin–orbit coupling, a narrow gap in r²SCAN+rVV10 of a compound of Sb, Te, Hg or Tl can be too wide as well as too narrow.", "With spin–orbit coupling a gap in r²SCAN+rVV10 is usually too narrow, so it needn't be nearer the real one than the gap without."], "caution": "Some of these results are doubtful; see the notes after them.", "structure": {"cell": {"a": 4.467, "b": 20.16, "c": 14.149}, "sites": [["Ba", "4a", 0, 0.1215, 0], ["Ba", "4a", 0, 0.1268, 0.3612], ["Y", "4a", 0, 0.204, 0.6625], ["Ga", "4a", 0, 0.4405, 0.2609], ["Te", "4a", 0, 0.0439, 0.653], ["Te", "4a", 0, 0.2969, 0.0175], ["Te", "4a", 0, 0.3126, 0.3168], ["Te", "4a", 0, 0.3518, 0.6795], ["Te", "4a", 0, 0.4984, 0.9207]], "relaxed_in": "r²SCAN+rVV10", "starting_structure": "a measured one from the Crystallography Open Database"}, "values": {"host_band_gap_eV": 1.08, "stable_charges": [1, -1], "further_charges_may_be_stable": true, "transition_levels": [{"charges": "+1/-1", "above_valence_band_eV": 0.99, "below_conduction_band_eV": 0.09}], "formation_energy_with_fermi_level_at_valence_band_top_eV": {"+1": 0.84, "-1": 2.82}, "formation_energy_with_fermi_level_in_mid_gap_eV": 1.39, "growth_for_these_energies": {"favours_the_defect": "most", "chemical_potentials_from_elements_at_0_K_eV": {"H": -0.71}, "in_equilibrium_with": ["H₂ gas at 1000 K and 1 bar"]}}, "ground_state": {"method": "r²SCAN+rVV10", "program": "our DFT code", "energy_above_hull_meV_per_atom": 0, "magnetic_order": "none"}, "notes_on_the_results": {"notes": ["Aligned by the mean electrostatic potential, HSE06's valence-band top lies 0.23 eV below r²SCAN+rVV10's, and its conduction-band bottom 0.17 eV above r²SCAN+rVV10's, whose gap is 0.68 eV with the supercell's settings. These values leave out spin–orbit coupling, which narrows the ground state's gap by 0.23 eV. Unless it is said below, a deep level stays put while those edges move, so its depth changes by that edge's shift.", "The level (+1/−1) takes more than one electron at once, but there the charge 0 lies 0.07 eV higher by a hydrogen-like estimate, so near that a negative U isn't shown.", "At a charge of +1, it has 1 Te at 1.72 Å. At a charge of −1, it has 1 Y at 2.05 Å and 1 Ba at 2.63 Å.", "The level (+1/−1) lies so near the conduction-band bottom that the charge −1 may not be stable. Only its likeliest places were calculated, so a lower one may have been missed. Only the nearest neighbours are listed, so longer bonds may be left out."]}, "run_times": {"this_property": ["Our DFT code, r²SCAN single point (18 atoms, 20 k-points): 29 s on 4 vCPUs (AMD EPYC).", "Our DFT code, r²SCAN single point (18 atoms, 81 k-points): 22 s on 16 vCPUs (AMD EPYC).", "Our DFT code, r²SCAN single point with band energies, 2 runs (18 atoms, 40 k-points): 23 s (bands at 16 k-points) and 54 s (bands at 66 k-points) on 16 vCPUs (AMD EPYC).", "Our DFT code, r²SCAN single point with band energies (18 atoms, 40 k-points, bands at 4 k-points): 37 s on 4 vCPUs (AMD EPYC 9R45).", "Our DFT code, HSE06 single point with band energies (18 atoms, 24 k-points, bands at 1 k-point): 4.0 min on 32 vCPUs (AMD EPYC).", "Our DFT code, r²SCAN DFPT Γ-point phonons, permittivity and Born charges with their ground state (18 atoms, 81 k-points, further k-points of its own for the field's response): 16 s on one H100 GPU.", "pydefect, finite-size charge corrections, 11 runs: 2 to 3 s each on 4 vCPUs (AMD EPYC), summing to 32 s.", "Its runs, timed or not, include those on the perfect crystal, and any on an element, but not those behind its hull of competing phases."]}}